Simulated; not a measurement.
{"formula": "MgPd3", "space_group": "Pmmn", "property": "electric field gradients and quadrupole couplings", "method": {"name": "r²SCAN", "program": "our DFT code", "known_error": "In our tests on 74 crystals, 83 quadrupole couplings of various elements lay typically 10% from the measured ones, and within 25% four times in five, though small ones can be far off."}, "notes": ["The gradients are for atoms at rest. Vzz is the tensor's principal value of largest size. A coupling is the size of eQVzz/h, for the isotope's tabulated quadrupole moment Q (Stone, IAEA, INDC(NDS)-0833, 2021). A site's number counts its element's sites in the structure's order."], "caution": "Some of these results are doubtful; see the notes after them.", "values": {"sites": {"Mg": {"Vzz_1e21_V_per_m2": -0.05, "asymmetry": 0.85, "Vzz_axis": "along c", "isotope": "25Mg", "quadrupole_coupling_size_MHz": 0.262, "highest_NQR_line_MHz": 0.071}, "Pd1": {"Vzz_1e21_V_per_m2": 1.84, "asymmetry": 0.61, "isotope": "105Pd", "quadrupole_coupling_size_MHz": 29.4, "highest_NQR_line_MHz": 8.29}, "Pd2": {"Vzz_1e21_V_per_m2": 1.85, "asymmetry": 0.52, "isotope": "105Pd", "quadrupole_coupling_size_MHz": 29.5, "highest_NQR_line_MHz": 8.43}}}, "structure": {"origin_choice": 2, "cell": {"a": 4.535, "b": 5.65, "c": 4.768}, "sites": [["Mg", "2a", 0.25, 0.25, 0.169], ["Pd", "2b", 0.25, 0.75, 0.1757], ["Pd", "4e", 0.25, 0.0012, 0.6725]], "relaxed_in": "r²SCAN", "starting_structure": "a calculated one from the Open Quantum Materials Database"}, "ground_state": {"method": "r²SCAN", "program": "our DFT code", "energy_above_hull_meV_per_atom": 14, "magnetic_order": "none"}, "notes_on_the_results": {"notes": ["The gradient at Pd1 and Pd2 is what is left of large parts that cancel. In our repeats of gradients over 0.3 × 10²¹ V/m² that passed our other checks, our DFT code's and VASP's sizes differed by over a quarter at 3 of 36 sites of Pd and 12 of 55 of Pt.", "At Pd1 and Pd2, a coarser mesh of k-points may change the gradient by up to a quarter, or by 0.04 × 10²¹ V/m² where it is small.", "Where the asymmetry is near 1, Vzz's sign and axis say little.", "The remaining notes are on the crystal's structure and ground state.", "The crystal lies 14 meV per atom above another structure of this formula, one from the Materials Project in space group I4/mmm."]}, "run_times": {"this_property": ["Our DFT code, r²SCAN single point with electric field gradients, 2 runs (8 atoms): 23 s (1,440 k-points) and 35 s (3,120 k-points) on 16 vCPUs (Intel Xeon)."]}}